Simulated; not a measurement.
{"formula": "NaI", "space_group": "Fm-3m", "property": "relaxed structure and ground state", "method": {"name": "BEEF-vdW", "program": "VASP 6.6.1", "in_general": "The crystal is relaxed with density functional theory in VASP, a plane-wave PAW code, using BEEF-vdW, a nonlocal van der Waals functional that was trained on molecules, solids and surfaces, with spin. DFT starts from a learned potential's guess (PET-MAD or PET-OMat) where that lies near the starting structure, and from the starting structure too where the guess goes far. A few collinear magnetic orders are tried wherever a moment survives, and the relaxation keeps the starting symmetry unless such an order lowers it. All this is at 0 K, for perfectly ordered crystals, without zero-point energy, spin–orbit coupling or a Hubbard U. VASP gives the energies, forces and stresses, and our own optimiser moves the atoms and the cell, with the stress corrected for the finite cutoff.", "caveats": ["Spin–orbit coupling, which is left out, may narrow this gap. In our tests on 207 iodides, pooled over methods from PBE and r²SCAN to hybrids and G₀W₀, it took 0.2 eV off the gap in the median, and up to 0.5."]}, "structure": {"cell": {"a": 6.537}, "sites": [["Na", "4a", 0, 0, 0], ["I", "4b", 0.5, 0.5, 0.5]], "relaxed_in": "BEEF-vdW", "starting_structure": "a measured one from the Crystallography Open Database", "before_relaxation": {"space_group": "Fm-3m", "cell": {"a": 6.473}, "sites": [["Na", "4a", 0, 0, 0], ["I", "4b", 0.5, 0.5, 0.5]]}}, "values": {"volume_Å3_per_atom": 34.92, "density_g_per_cm3": 3.56, "formation_energy_eV_per_atom": -1.318, "band_gap_eV": 3.67, "least_direct_gap_eV": 3.67, "magnetic_order": "none"}, "measured": ["Measured at an unlisted temperature: a = 6.473 Å (Wyckoff, Crystal Structures, volume 1, 1963; COD 9008681). The relaxed volume is 3.0% larger."], "notes_on_the_results": {"notes": ["Relaxed NaI: space group Fm-3m, 2 atoms in the primitive cell, 34.92 Å³ per atom, 3.56 g/cm³", "Neighbours: Na has 6 I at 3.27 Å [NaI₆ octahedron]. I has 6 Na at 3.27 Å.", "Formation energy: −1.318 eV per atom, from bcc Na (space group Im-3m) and solid I₂ (space group Cmce).", "Magnetism: no moments survive from a start with parallel spins.", "Band gap (BEEF-vdW): 3.67 eV, direct, at Γ. Spin–orbit coupling, which is left out, may narrow this gap. In our tests on 207 iodides, pooled over methods from PBE and r²SCAN to hybrids and G₀W₀, it took 0.2 eV off the gap in the median, and up to 0.5."]}, "run_times": {"this_calculation": ["VASP, BEEF-vdW single point, 2 runs (2 atoms): 10 s (4×4×4 k-mesh, spin-polarised, light settings) and 11 s (7×7×7 k-mesh) on 16 vCPUs (AMD EPYC).", "The learned potential PET-OMat, finite-difference Hessian to precondition DFT's relaxation (2 atoms): 10 s on 4 vCPUs (AMD EPYC).", "VASP, BEEF-vdW relaxation (2 atoms, 4×4×4 k-mesh, 3 steps): 22 s on 16 vCPUs (AMD EPYC).", "VASP, BEEF-vdW single point with band energies (2 atoms, 5×5×5 k-mesh, bands at 49 k-points): 17 s on 16 vCPUs (AMD EPYC).", "Together these used 17 vCPU-minutes."]}}